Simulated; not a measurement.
{"material": "amorphous Y₀.₅Zr₀.₅O₁.₅N₀.₁₇ on GaN", "family": "amorphous insulators on GaN and silicon carbide", "design": {"channel": "GaN", "host": "Zr", "guest": "Y", "share": 0.5, "nitrogen": 0.1}, "what": "one cell of amorphous Y₀.₅Zr₀.₅O₁.₅N₀.₁₇", "formula": "Y18Zr18N6O54", "method": "Quenched from the melt with the learned potential PET-MAD, which also gave the vibrations, and relaxed with its cell in r²SCAN (our DFT code). The gap with vibrations is from one snapshot, so its difference from the gap at rest is noisy. A gap is at Γ. It passes over one filled level for every 20 anions, and up to as many empty ones that are spread over fewer than ten atoms. The optical permittivity is from r²SCAN in VASP.", "check_against_measurements": {"summary": "Barriers for holes were compared with 18 photoemission values from three groups, mostly of simple oxides on GaN. A change of insulator within one group's values was 0.63 eV off, against 1.03 eV for predicting no change, but among the metal oxides alone it was hardly better than predicting no change. Barriers for electrons failed the same check (1.6 eV off, no better than no change), and oxynitrides, the interface's own dipole and the other properties are unchecked.", "properties": {"barrier for holes": {"bar": "missed, with an error in a change of 0.63 eV, where 0.5 was allowed and predicting no change gives 1.03", "least_change_taken_as_resolved": "0.65 eV"}}, "failed": {"barrier for electrons": "an error in a change of 1.63 eV, against a bar of 0.50 and 1.60 for predicting no change"}}, "known_limit": "Against 12 measured cases on GaN and SiC, ten of this method's conduction edges were within about 0.8 eV, as often high as low. MgO's was about 3 eV too low, and that of an oxide of Al and Ti 1.5 eV too high. So a change in the barrier for electrons between insulators was no better than predicting none.", "caveats": ["By our own rule, a cell is partly crystallised if its cations' strongest Bragg peak is over half a perfect crystal's. Glassy ones have 0.15 to 0.4 of it, and some lie between.", "The hybrid's gaps of these glasses can miss those of real films by about 2 eV either way. Silica's is 9.9 eV against a measured 8.9 (Afanas'ev and Stesmans, 2000), and MgO's barriers on GaN are 2.3 eV for holes and 0.1 for electrons, against a measured 1.2 and 2.8 (Supardan and colleagues, 2019)."], "quench_ps": 14.1, "partly_crystallised": false, "density_g_cm3": 5.184, "optical_permittivity_zz": 4.378, "gap_ev": {"r2scan": 3.719, "hse06": 4.594, "dielectric_dependent_pbe0": 5.167, "dielectric_dependent_pbe0_with_vibrations": 5.018}, "cations": {"Y": {"anions_around": 6.833, "median_bond_angstrom": 2.338}, "Zr": {"anions_around": 5.889, "median_bond_angstrom": 2.113}}, "largest_force_left_ev_angstrom": 0.013, "structure_from_learned_potential": {"lattice_angstrom": [[11.032, 0.0, 0.0], [0.0, 11.032, 0.0], [0.0, 0.0, 11.032]], "sites_fractional": [["Y", 0.5648, 0.1602, 0.3342], ["O", 0.0952, 0.8401, 0.5351], ["Y", 0.9392, 0.1776, 0.6508], ["O", 0.933, 0.6311, 0.3452], ["O", 0.5646, 0.038, 0.5246], ["O", 0.4147, 0.008, 0.0413], ["Y", 0.5675, 0.1668, 0.9927], ["Y", 0.6911, 0.6899, 0.6896], ["Y", 0.1618, 0.6476, 0.4394], ["Y", 0.5185, 0.4844, 0.4536], ["Zr", 0.5363, 0.8883, 0.1394], ["Zr", 0.8435, 0.494, 0.4489], ["Zr", 0.2635, 0.2491, 0.4879], ["O", 0.8843, 0.8835, 0.3242], ["O", 0.4876, 0.463, 0.2627], ["O", 0.6953, 0.3233, 0.3293], ["Zr", 0.0005, 0.7484, 0.6682], ["O", 0.404, 0.7447, 0.1731], ["Y", 0.1924, 0.9953, 0.6451], ["O", 0.7406, 0.0832, 0.3495], ["O", 0.0096, 0.3808, 0.0743], ["N", 0.5388, 0.4931, 0.0258], ["O", 0.041, 0.6662, 0.0764], ["O", 0.9145, 0.9027, 0.9991], ["Zr", 0.5063, 0.4438, 0.8254], ["N", 0.1717, 0.6312, 0.6727], ["Y", 0.0705, 0.956, 0.3645], ["Zr", 0.7687, 0.734, 0.2997], ["O", 0.2296, 0.8003, 0.9796], ["Zr", 0.3618, 0.6628, 0.659], ["O", 0.5235, 0.8058, 0.9678], ["N", 0.9131, 0.1747, 0.1864], ["O", 0.9612, 0.5665, 0.5823], ["O", 0.5288, 0.0553, 0.8176], ["O", 0.4524, 0.9746, 0.2974], ["Y", 0.3953, 0.9142, 0.8624], ["O", 0.5266, 0.758, 0.637], ["O", 0.8852, 0.3148, 0.8098], ["N", 0.7093, 0.8036, 0.144], ["O", 0.0043, 0.9379, 0.7594], ["Zr", 0.8572, 0.2249, 0.3596], ["O", 0.1308, 0.0288, 0.1706], ["O", 0.8371, 0.7901, 0.5996], ["O", 0.4703, 0.2253, 0.1699], ["Y", 0.1595, 0.6117, 0.8917], ["O", 0.413, 0.3094, 0.9083], ["O", 0.9743, 0.675, 0.8344], ["Y", 0.7701, 0.9586, 0.4988], ["O", 0.9486, 0.0902, 0.472], ["O", 0.4474, 0.4967, 0.6517], ["Zr", 0.2158, 0.7131, 0.1561], ["O", 0.4439, 0.2806, 0.462], ["O", 0.7754, 0.1021, 0.9466], ["O", 0.8123, 0.5585, 0.1293], ["O", 0.7823, 0.054, 0.6798], ["O", 0.6986, 0.5203, 0.5686], ["O", 0.6482, 0.8155, 0.4111], ["Y", 0.8445, 0.7107, 0.9933], ["O", 0.1539, 0.424, 0.8216], ["O", 0.2321, 0.0348, 0.8402], ["O", 0.2434, 0.2343, 0.0581], ["N", 0.604, 0.3014, 0.7351], ["Zr", 0.9908, 0.5252, 0.1932], ["O", 0.2134, 0.2523, 0.2989], ["Zr", 0.6569, 0.4496, 0.1759], ["Zr", 0.0881, 0.2288, 0.1585], ["Zr", 0.4476, 0.648, 0.0164], ["O", 0.6297, 0.0472, 0.1386], ["Y", 0.228, 0.2369, 0.855], ["Zr", 0.5199, 0.1485, 0.6656], ["O", 0.387, 0.6187, 0.843], ["Y", 0.1009, 0.9659, 0.9722], ["O", 0.3301, 0.8643, 0.6659], ["Y", 0.3657, 0.3868, 0.1233], ["Y", 0.8147, 0.9952, 0.1584], ["O", 0.6814, 0.5296, 0.8116], ["O", 0.1637, 0.5608, 0.2595], ["Y", 0.4649, 0.8619, 0.47], ["N", 0.8621, 0.3293, 0.5496], ["O", 0.1821, 0.801, 0.3078], ["O", 0.7459, 0.8077, 0.8433], ["O", 0.0375, 0.1614, 0.9578], ["O", 0.3656, 0.6632, 0.4705], ["O", 0.2815, 0.5621, 0.0524], ["Zr", 0.7539, 0.3937, 0.7039], ["O", 0.2241, 0.0668, 0.4575], ["O", 0.9443, 0.3924, 0.3202], ["O", 0.3413, 0.1681, 0.6579], ["Zr", 0.8754, 0.258, 0.9886], ["Zr", 0.0941, 0.4467, 0.6507], ["Y", 0.322, 0.0867, 0.1949], ["O", 0.1259, 0.2446, 0.6481], ["O", 0.7134, 0.3118, 0.0589], ["O", 0.1987, 0.4293, 0.5057], ["O", 0.6942, 0.5624, 0.3407], ["Zr", 0.8261, 0.9637, 0.8333]]}, "structure_after_r2scan": {"lattice_angstrom": [[11.32, -0.156, -0.037], [-0.156, 11.025, -0.152], [-0.037, -0.152, 10.759]], "sites_fractional": [["Y", 0.5739, 0.1531, 0.3406], ["O", 0.0835, 0.8484, 0.5233], ["Y", 0.9495, 0.1966, 0.6937], ["O", 0.9146, 0.6327, 0.3158], ["O", 0.5784, 0.0548, 0.5378], ["O", 0.4117, 0.0023, 0.045], ["Y", 0.5609, 0.1549, 0.0094], ["Y", 0.6734, 0.7094, 0.6757], ["Y", 0.1617, 0.677, 0.435], ["Y", 0.5697, 0.4449, 0.4701], ["Zr", 0.5216, 0.8778, 0.145], ["Zr", 0.8597, 0.498, 0.4412], ["Zr", 0.2706, 0.2398, 0.4937], ["O", 0.8716, 0.8837, 0.3341], ["O", 0.5034, 0.4476, 0.2759], ["O", 0.7152, 0.3203, 0.3898], ["Zr", 0.9948, 0.7472, 0.6634], ["O", 0.3892, 0.7376, 0.1708], ["Y", 0.18, 0.9981, 0.6404], ["O", 0.7469, 0.0822, 0.3535], ["O", 0.0055, 0.3613, 0.0698], ["N", 0.5304, 0.488, 0.0184], ["O", 0.0368, 0.6478, 0.0544], ["O", 0.9165, 0.8868, 0.0136], ["Zr", 0.5192, 0.4582, 0.8044], ["N", 0.1731, 0.6392, 0.6732], ["Y", 0.0555, 0.9638, 0.3532], ["Zr", 0.7525, 0.7359, 0.3225], ["O", 0.2197, 0.789, 0.9707], ["Zr", 0.357, 0.6757, 0.6563], ["O", 0.5087, 0.7989, 0.9663], ["N", 0.9255, 0.1573, 0.1966], ["O", 0.9997, 0.5886, 0.5309], ["O", 0.5317, 0.0717, 0.8173], ["O", 0.4489, 0.9716, 0.3107], ["Y", 0.4055, 0.9219, 0.8462], ["O", 0.5072, 0.7952, 0.6888], ["O", 0.8518, 0.3153, 0.8408], ["N", 0.6864, 0.7925, 0.1639], ["O", 0.0172, 0.9083, 0.7697], ["Zr", 0.8685, 0.2201, 0.3715], ["O", 0.1339, 0.0447, 0.1568], ["O", 0.8392, 0.7901, 0.5926], ["O", 0.4572, 0.2201, 0.177], ["Y", 0.1496, 0.595, 0.8807], ["O", 0.4318, 0.301, 0.836], ["O", 0.9527, 0.632, 0.8069], ["Y", 0.7758, 0.9689, 0.5154], ["O", 0.9478, 0.1012, 0.4888], ["O", 0.4898, 0.5442, 0.6331], ["Zr", 0.2065, 0.7072, 0.1446], ["O", 0.4531, 0.2667, 0.4734], ["O", 0.7586, 0.0836, 0.9739], ["O", 0.811, 0.5362, 0.0969], ["O", 0.8078, 0.0577, 0.6976], ["O", 0.7356, 0.5424, 0.5706], ["O", 0.6414, 0.8075, 0.4567], ["Y", 0.8398, 0.6924, 0.9698], ["O", 0.1373, 0.4107, 0.8021], ["O", 0.2332, 0.0396, 0.8422], ["O", 0.2344, 0.2517, 0.0433], ["N", 0.6232, 0.3386, 0.6867], ["Zr", 0.9809, 0.522, 0.1786], ["O", 0.2298, 0.266, 0.2927], ["Zr", 0.6508, 0.4574, 0.1591], ["Zr", 0.0972, 0.2329, 0.1645], ["Zr", 0.4328, 0.6377, 0.0087], ["O", 0.6178, 0.039, 0.1571], ["Y", 0.2452, 0.2417, 0.8346], ["Zr", 0.5191, 0.1772, 0.6692], ["O", 0.3777, 0.5921, 0.8338], ["Y", 0.1038, 0.9559, 0.9638], ["O", 0.3148, 0.8727, 0.6579], ["Y", 0.3522, 0.3891, 0.166], ["Y", 0.8001, 0.9831, 0.1661], ["O", 0.6868, 0.557, 0.8198], ["O", 0.1497, 0.565, 0.2577], ["Y", 0.4621, 0.8816, 0.4948], ["N", 0.9136, 0.3675, 0.5854], ["O", 0.1636, 0.8165, 0.2833], ["O", 0.7543, 0.8132, 0.8364], ["O", 0.9829, 0.1243, 0.9056], ["O", 0.3532, 0.7028, 0.4728], ["O", 0.2747, 0.5478, 0.0516], ["Zr", 0.7787, 0.4278, 0.7186], ["O", 0.2174, 0.0667, 0.4345], ["O", 0.9519, 0.3866, 0.3164], ["O", 0.3426, 0.1496, 0.6477], ["Zr", 0.8646, 0.2411, 0.0084], ["Zr", 0.0937, 0.4507, 0.6258], ["Y", 0.3202, 0.0783, 0.2075], ["O", 0.1358, 0.2194, 0.6416], ["O", 0.7031, 0.2953, 0.0875], ["O", 0.2214, 0.4166, 0.51], ["O", 0.7022, 0.5525, 0.3334], ["Zr", 0.8426, 0.9693, 0.8529]]}, "run_times": ["r²SCAN and HSE06 on the channel's crystal in our DFT code (4 atoms): 11 s on 16 vCPUs (Intel Xeon).", "melt, quench and vibrations of the glass with PET-MAD, 6 runs (96 atoms): 1,442 to 2,959 s each on 4 vCPUs (AMD EPYC).", "r²SCAN relaxation of the glass in our DFT code, 6 runs (96 atoms): 143 to 380 s each on 16 vCPUs (AMD EPYC, Intel Xeon).", "levels of the glass in our DFT code, once with HSE06 and twice with dielectric-dependent PBE0, 6 runs (96 atoms): 178 to 672 s each on 16 vCPUs (AMD EPYC, Intel Xeon).", "melt and quench of the insulator on the channel with PET-MAD, 10 runs (283 atoms): 654 to 1,534 s each on 16 vCPUs (AMD EPYC, Intel Xeon).", "r²SCAN relaxation of the stack in our DFT code, 10 runs (373 atoms): 397 to 1,052 s each on 16 vCPUs (AMD EPYC, Intel Xeon)."]}